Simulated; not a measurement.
{"material": "amorphous Ti₂₉Ba₂₇Zr₂₄Hf₂₀ oxide", "family": "amorphous high-κ oxides", "design": {"base": "Hf", "second": "Ti", "second_percent": 29, "third": "Zr", "third_percent": 24, "fourth": "Ba", "fourth_percent": 27, "nitrogen": 0}, "nominal_atomic_percent": {"Ba": 9.89, "Hf": 7.33, "O": 63.37, "Ti": 10.62, "Zr": 8.79}, "method": "One cell of this glass, which learned potentials quenched from the melt and DFT then relaxed. One cell's values scatter about the glass's. Springs kept the hot anions from pairing. So fast a quench leaves more disorder than a real glass has, and the composition may really crystallise or unmix. VASP then calculated the cells in r²SCAN+rVV10 at one k-point, without spin. A cell counts as relaxed if no force is over 0.15 eV/Å. A learned potential proposes how the ions follow a strain or a field, and directions in which it slides are pinned. That can leave one cell's modulus a fifth too high. The moduli are Voigt's averages, an upper bound. Neighbours are counted within 1.32 times the cation's usual distance to its three nearest anions, and their means are over the cations. The mean bond length averages each kind of bond's median. The formation energy is from the elements' crystals and molecules, whose runs had their own cutoff and k-meshes, with no correction. The electrons' responses are plain r²SCAN's. The spectrum is of independent electrons on a finer mesh, with the empty bands raised by HSE06's shift. Tauc's line is fitted where α is 30,000 to 200,000 per cm, and no gap is given where it ends well below the cells' lowest transitions. The index is at 633 nm, from ε∞ in a finite field, with that spectrum's dispersion.", "check_against_measurements": {"summary": "Against measurements on dense films and bulk glasses of oxides and oxynitrides, this method's mean error, and its root-mean-square error in a change, were: density 1% low and 5% (45 cases); Young's modulus 18% low and 21% (29 cases); index 1% high and 3% (34 cases); dielectric constant κ 3% low and 37% (76 cases); Tauc gap 13% low and 23% (31 cases, and 1 with no value). Over amorphous materials of all sorts, they were 1% high and 2% for 50 bond lengths, and 1% high and 13% for 53 coordination numbers. No formation energy or thermal conductivity was compared.", "properties": {"density": {"bar": "met", "least_change_taken_as_resolved": "12%"}, "Young's modulus": {"bar": "missed, with an error in a change of 21% (23% among films), against a bar of 11% and 64% for predicting no change", "least_change_taken_as_resolved": "26%"}, "refractive index": {"bar": "missed, with an error in a change of 4.1% among films, against a bar of 3.5% and 19% for predicting no change", "least_change_taken_as_resolved": "7%"}, "dielectric constant κ": {"bar": "missed, with an error in a change of 37% (45% among films), against a bar of 15% and 90% for predicting no change", "least_change_taken_as_resolved": "57%"}, "Tauc gap": {"bar": "missed, with an error in a change of 23%, against a bar of 9% and 39% for predicting no change", "least_change_taken_as_resolved": "26%"}, "mean bond length": {"bar": "missed, with an error in a change of 2.7% among films, against a bar of 2% and 22% for predicting no change", "least_change_taken_as_resolved": "4%"}, "mean coordination number": {"bar": "missed, with an error in a change of 13% (15% among films), against a bar of 10% and 69% for predicting no change", "least_change_taken_as_resolved": "17%"}}}, "atoms_in_the_cell": {"Ba": 10, "Hf": 7, "O": 64, "Ti": 11, "Zr": 9}, "density_g_per_cm3": 5.611, "youngs_modulus_gpa": 66.441, "mean_coordination": 6.135, "mean_bond_length_angstrom": 2.276, "formation_energy_ev_per_atom": -3.493, "static_dielectric_constant": 17.677, "refractive_index": 2.039, "tauc_gap_ev": 4.75, "bulk_modulus_gpa": 73.036, "shear_modulus_gpa": 24.637, "electronic_dielectric_constant": 4.009, "hse06_gap_between_levels_at_gamma_ev": 4.582, "failures": [], "structure_from_the_learned_potential": {"cubic_cell_side_angstrom": 11.424, "positions_angstrom": {"Ba": [[3.351, 4.855, 0.778], [0.77, 10.918, 1.505], [2.1, 4.368, 5.8], [9.573, 3.869, 6.655], [5.49, 4.917, 8.806], [8.982, 1.812, 3.845], [8.33, 9.405, 1.927], [0.068, 1.452, 8.694], [9.848, 10.463, 6.042], [5.985, 1.801, 0.83]], "Hf": [[5.403, 9.3, 7.637], [6.197, 10.625, 4.75], [0.034, 3.931, 2.176], [7.476, 10.801, 9.787], [11.32, 7.224, 0.797], [7.588, 7.176, 5.758], [8.019, 7.511, 9.611]], "O": [[10.413, 4.305, 9.174], [7.492, 7.337, 3.602], [7.157, 7.708, 0.069], [9.934, 6.79, 10.145], [6.902, 3.597, 6.933], [1.161, 10.607, 10.271], [3.858, 9.528, 1.35], [9.873, 7.119, 2.231], [7.699, 6.792, 7.741], [6.369, 8.881, 9.385], [8.924, 9.311, 9.621], [1.068, 7.441, 10.307], [8.6, 3.199, 11.186], [11.147, 7.866, 7.942], [1.176, 8.212, 2.018], [5.345, 6.936, 1.611], [2.407, 11.188, 3.37], [4.445, 10.939, 8.369], [9.991, 4.405, 3.327], [7.996, 10.858, 4.171], [10.851, 10.631, 8.274], [8.467, 0.891, 1.545], [5.666, 0.912, 5.795], [3.736, 0.503, 10.853], [6.64, 8.961, 6.003], [5.567, 9.207, 3.43], [0.253, 2.203, 6.058], [4.223, 10.167, 5.901], [8.64, 1.49, 6.737], [2.949, 1.811, 5.185], [5.756, 4.45, 0.252], [6.471, 10.383, 0.061], [0.897, 6.459, 4.691], [9.153, 0.521, 10.282], [3.409, 6.079, 3.279], [8.178, 5.279, 4.983], [2.148, 5.689, 8.595], [9.563, 7.642, 5.501], [3.666, 9.191, 10.112], [6.345, 1.34, 9.521], [5.735, 6.28, 5.246], [11.381, 5.61, 6.9], [11.129, 0.317, 3.995], [1.111, 5.674, 2.016], [10.66, 9.064, 0.291], [1.031, 2.81, 3.482], [5.067, 0.201, 3.28], [7.69, 5.547, 10.324], [7.073, 10.844, 7.788], [7.807, 5.184, 1.896], [10.718, 5.069, 0.441], [11.015, 2.23, 1.003], [0.619, 8.874, 5.476], [4.431, 6.823, 10.512], [3.928, 2.733, 2.09], [4.655, 2.273, 7.664], [6.49, 2.813, 3.761], [4.42, 3.903, 4.981], [4.609, 7.47, 7.802], [3.983, 3.22, 10.166], [2.583, 1.046, 8.573], [3.132, 8.494, 4.103], [2.397, 8.904, 7.638], [1.767, 11.207, 6.166]], "Ti": [[1.032, 1.289, 4.694], [9.404, 4.762, 10.633], [9.398, 1.655, 0.271], [3.794, 10.135, 3.022], [2.898, 10.848, 9.732], [4.325, 1.724, 9.418], [2.289, 9.476, 5.942], [1.865, 7.065, 3.296], [11.233, 7.317, 6.051], [6.662, 5.852, 0.659], [8.792, 5.989, 3.16]], "Zr": [[5.044, 7.273, 3.59], [4.444, 2.175, 3.807], [6.325, 4.242, 5.145], [11.055, 9.264, 9.599], [3.62, 0.657, 6.726], [6.799, 1.497, 7.414], [5.199, 8.648, 11.421], [0.162, 6.073, 8.874], [3.073, 7.448, 9.117]]}}, "structure_relaxed_by_dft": {"cubic_cell_side_angstrom": 11.391, "positions_angstrom": {"Ba": [[3.346, 4.86, 0.787], [0.781, 10.883, 1.546], [2.116, 4.36, 5.879], [9.516, 3.87, 6.655], [5.499, 4.902, 8.746], [8.93, 1.805, 3.863], [8.288, 9.393, 1.926], [0.026, 1.493, 8.713], [9.829, 10.431, 6.066], [5.994, 1.796, 0.838]], "Hf": [[5.235, 9.205, 7.602], [6.18, 10.598, 4.803], [0.043, 3.894, 2.137], [7.416, 10.759, 9.676], [11.312, 7.203, 0.818], [7.566, 7.134, 5.759], [7.99, 7.492, 9.556]], "O": [[10.349, 4.272, 9.169], [7.463, 7.305, 3.59], [7.142, 7.704, 0.035], [9.894, 6.783, 10.109], [6.866, 3.585, 6.865], [1.183, 10.553, 10.285], [3.856, 9.517, 1.325], [9.861, 7.107, 2.254], [7.707, 6.697, 7.712], [6.339, 8.847, 9.296], [8.892, 9.294, 9.528], [1.083, 7.395, 10.334], [8.572, 3.185, 11.211], [11.235, 7.865, 7.953], [1.19, 8.2, 2.039], [5.359, 6.955, 1.598], [2.452, 11.182, 3.408], [4.391, 10.927, 8.346], [9.943, 4.344, 3.255], [7.988, 10.8, 4.216], [10.845, 10.624, 8.289], [8.483, 0.858, 1.567], [5.613, 0.985, 5.727], [3.75, 0.528, 10.851], [6.515, 8.852, 6.0], [5.568, 9.211, 3.438], [0.243, 2.212, 6.088], [4.227, 10.201, 5.856], [8.614, 1.474, 6.742], [2.905, 1.847, 5.195], [5.747, 4.418, 0.264], [6.445, 10.363, 0.003], [0.928, 6.426, 4.733], [9.083, 0.521, 10.23], [3.428, 6.087, 3.262], [8.166, 5.255, 4.944], [2.135, 5.61, 8.619], [9.532, 7.653, 5.555], [3.682, 9.165, 10.012], [6.325, 1.341, 9.464], [5.719, 6.236, 5.225], [11.316, 5.595, 6.921], [11.089, 0.299, 4.012], [1.101, 5.655, 2.056], [10.61, 9.036, 0.309], [0.99, 2.776, 3.475], [5.117, 0.201, 3.245], [7.652, 5.527, 10.274], [6.948, 10.802, 7.668], [7.823, 5.198, 1.823], [10.733, 5.074, 0.419], [11.024, 2.198, 0.92], [0.621, 8.863, 5.457], [4.409, 6.792, 10.493], [3.87, 2.695, 2.053], [4.611, 2.31, 7.648], [6.448, 2.81, 3.646], [4.389, 3.892, 4.906], [4.624, 7.302, 7.816], [3.944, 3.26, 10.139], [2.554, 1.078, 8.582], [3.142, 8.488, 4.106], [2.58, 8.819, 7.496], [1.756, 11.181, 6.155]], "Ti": [[1.01, 1.297, 4.722], [9.356, 4.75, 10.633], [9.379, 1.622, 0.265], [3.834, 10.134, 2.995], [2.901, 10.853, 9.729], [4.29, 1.762, 9.407], [2.313, 9.464, 5.831], [1.863, 7.03, 3.302], [11.222, 7.305, 6.064], [6.634, 5.849, 0.631], [8.769, 5.961, 3.141]], "Zr": [[5.067, 7.268, 3.589], [4.395, 2.14, 3.778], [6.292, 4.211, 5.064], [11.021, 9.241, 9.606], [3.587, 0.685, 6.723], [6.75, 1.51, 7.369], [5.191, 8.635, 11.36], [0.155, 6.031, 8.888], [3.049, 7.387, 9.112]]}}, "run_times": ["melt and quench on the learned potential PET-MAD-S 1.6 (with VASP's single points, to correct its pressure), 6 runs (98 to 101 atoms): 5,873 to 9,004 s each on 4 vCPUs (AMD EPYC).", "r²SCAN+rVV10 relaxation in VASP, 6 runs (98 to 101 atoms): 376 to 1,804 s each on 16 vCPUs (AMD EPYC, Intel Xeon).", "r²SCAN response to a field in VASP, 4 runs (101 atoms): 1,442 to 2,218 s each on 16 vCPUs (AMD EPYC, Intel Xeon).", "r²SCAN+rVV10 force constants in VASP, 4 runs (101 atoms): 359 to 1,220 s each on 16 vCPUs (AMD EPYC, Intel Xeon).", "r²SCAN+rVV10 elastic constants in VASP, 6 runs (98 to 101 atoms): 1,084 to 2,614 s each on 16 vCPUs (AMD EPYC).", "HSE06 levels in VASP, 4 runs (101 atoms): 262 to 633 s each on 16 vCPUs (AMD EPYC, Intel Xeon).", "r²SCAN optical spectrum in VASP, 4 runs (101 atoms): 644 to 1,747 s each on 16 vCPUs (AMD EPYC, Intel Xeon)."]}